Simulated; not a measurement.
{"formula": "Cs2(OH)F", "space_group": "P2_1/m", "property": "orbital make-up of the electronic states", "method": {"name": "r²SCAN, with Löwdin's projections of the states", "program": "our DFT code", "known_error": "In our tests on 61 crystals, our DFT code and VASP agreed within 0.05 eV on a centre and 1 point on a share nine times in ten, but another choice of orbitals often changes a share by 10 to 60% of itself, and typically moves a centre by 0.1 eV, or by 0.3 for an early metal's d and 0.7 for a metal's p."}, "notes": ["Our DFT code projects the states on free atoms' orbitals, made orthogonal by Löwdin's method, and our own script averages over energy, so counts and shares are approximate.", "A shell's centre is the mean energy of the middle 80% of its filled states, over all its element's atoms, and its marks are the means around their 10% and 90% points. Its count includes its share of the bonds, so a formally empty shell has one too.", "What a shell has below the lowest energy that is counted, as in the 2s bands of N, O and F, is left out, so its count can be short.", "Energies are from the valence-band top, and states are counted down to −12 eV, or −17 for Cs 5p. A shell may have gaps between its marks, so its centre is a mean and needn't be a level. Weight in a distant band can pull a mark far out, and the centre too.", "The shares of the highest filled and the lowest empty state are means over any states that are degenerate with them. Those within 0.3 eV can differ, since a flatter band nearby can outweigh that state.", "The empty d shell of Cs isn't projected on, so the other atoms' shares take in part of that weight.", "These states are calculated without spin–orbit coupling, which would split Cs 5p.", "The remaining notes are on the crystal's structure and ground state.", "The gap in r²SCAN is typically 20 to 30% too narrow, by our tests."], "caution": "Some of these results are doubtful; see the notes after them.", "values": {"filled_shells": {"Cs 5p": {"electrons_per_atom": 5.9, "centre_eV": -6.77, "lower_mark_eV": -7.3, "upper_mark_eV": -6.2}, "O 2p": {"electrons_per_atom": 5.2, "centre_eV": -1.03, "lower_mark_eV": -4.3, "upper_mark_eV": -0.1}, "H 1s": {"electrons_per_atom": 0.3, "centre_eV": -4.0, "lower_mark_eV": -6.4, "upper_mark_eV": -3.6}, "F 2p": {"electrons_per_atom": 5.8, "centre_eV": -1.64, "lower_mark_eV": -1.8, "upper_mark_eV": -1.5}}, "shares_within_0.3_eV_of_the_valence_band_top_percent": {"O 2p": 92, "F 2p": 2, "the rest": 7}, "shares_within_0.3_eV_of_the_conduction_band_bottom_percent": {"H 1s": 4, "O 2p": 2, "the rest": 94}, "shares_of_the_highest_filled_state_percent": {"O 2p": 90, "F 2p": 3, "the rest": 7}, "shares_of_the_lowest_empty_state_percent": {"H 1s": 3, "O 2p": 1, "the rest": 95}}, "structure": {"cell": {"a": 6.242, "b": 4.409, "c": 8.566, "beta": 97.91}, "sites": [["Cs", "2e", 0.2321, 0.25, 0.4075], ["Cs", "2e", 0.2272, 0.25, 0.8974], ["O", "2e", 0.763, 0.25, 0.8478], ["H", "2e", 0.6227, 0.25, 0.7856], ["F", "2e", 0.7295, 0.25, 0.3556]], "relaxed_in": "r²SCAN", "starting_structure": "a calculated one from the Open Quantum Materials Database"}, "ground_state": {"method": "r²SCAN", "program": "our DFT code", "energy_above_hull_meV_per_atom": 35, "magnetic_order": "none"}, "notes_on_the_results": {"notes": ["The highest energy at which Cs 5p holds most of the states is −6.29 eV, and the next band begins 2.20 eV above that.", "The rest of the states lies in shells that aren't named, such as most elements' outer s, or in no orbital, as between the atoms. At the conduction-band bottom it is so large that the named shells are a poor description. Most metals' empty p shells aren't projected on, so their neighbours' counts and shares take in part of that weight."]}, "run_times": {"this_property": ["Our DFT code, r²SCAN single point with density of states (10 atoms, 72 k-points, 819-point k-mesh for the density of states): 26 s on 16 vCPUs (Intel Xeon)."]}}